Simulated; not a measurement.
{"formula": "La2Pt5Zn5", "space_group": "Pmmm", "property": "electric field gradients and quadrupole couplings", "method": {"name": "r²SCAN", "program": "dft", "known_error": "These runs use's own PAW data, which differ from the ground state's."}, "notes": ["The gradients are for atoms at rest. Vzz is the tensor's principal value of largest size. A coupling is the size of eQVzz/h, for the isotope's tabulated quadrupole moment Q (Stone, IAEA, INDC(NDS)-0833, 2021). A site's number counts its element's sites in the structure's order.", "Spin–orbit coupling is left out, which can move the gradients at and beside Pt. In our tests it moved some heavy elements' by next to nothing, and Bi's in Bi₂Se₃ by over half."], "caution": "Some of these results are doubtful; see the notes after them.", "structure": {"cell": {"a": 4.275, "b": 5.36, "c": 9.511}, "sites": [["La", "1a", 0, 0, 0], ["La", "1g", 0, 0.5, 0.5], ["Pt", "1d", 0.5, 0, 0.5], ["Pt", "2q", 0, 0, 0.3183], ["Pt", "2r", 0, 0.5, 0.168], ["Zn", "1f", 0.5, 0.5, 0], ["Zn", "4v", 0.5, 0.2479, 0.2507]], "relaxed_in": "r²SCAN", "starting_structure": "a calculated one from the Alexandria database"}, "values": {"sites": {"La1": {"Vzz_1e21_V_per_m2": 26.2, "asymmetry": 0.01, "isotope": "139La", "quadrupole_coupling_size_MHz": 130, "highest_NQR_line_MHz": 27.9}, "La2": {"Vzz_1e21_V_per_m2": 23.4, "asymmetry": 0.07, "isotope": "139La", "quadrupole_coupling_size_MHz": 117, "highest_NQR_line_MHz": 25.0}, "Pt1": {"Vzz_1e21_V_per_m2": 23.0, "asymmetry": 0.27, "Vzz_axis": "along b"}, "Pt2": {"Vzz_1e21_V_per_m2": 10.8, "asymmetry": 0.54, "Vzz_axis": "along c"}, "Pt3": {"Vzz_1e21_V_per_m2": -3.16, "asymmetry": 0.82, "Vzz_axis": "along b"}, "Zn1": {"Vzz_1e21_V_per_m2": 7.41, "asymmetry": 0.56, "isotope": "67Zn", "quadrupole_coupling_size_MHz": 21.9, "highest_NQR_line_MHz": 6.22}, "Zn2": {"Vzz_1e21_V_per_m2": 8.17, "asymmetry": 0.37, "isotope": "67Zn", "quadrupole_coupling_size_MHz": 24.1, "highest_NQR_line_MHz": 7.04}}}, "ground_state": {"method": "r²SCAN", "program": "dft", "energy_above_hull_meV_per_atom": 49, "magnetic_order": "none"}, "notes_on_the_results": {"notes": ["At Pt3, a coarser mesh of k-points changes the gradient by 8%.", "By Löwdin's projections in the DFT code, Pt1's d orbitals hold 9.18 electrons, and dxy + dx²−y² − (dxz + dyz)/2 − dz² is −0.07, with z along the axis of Vzz; Pt2's d orbitals hold 9.17 electrons, and dxy + dx²−y² − (dxz + dyz)/2 − dz² is +0.02, with z along the axis of Vzz; Pt3's d orbitals hold 9.22 electrons, and dxy + dx²−y² − (dxz + dyz)/2 − dz² is −0.01, with z along the axis of Vzz. These counts move charge from anions to cations, so they compare only between sites with like neighbours, and to about 0.03 electron. A positive imbalance makes Vzz more positive, but uneven p orbitals, which aren't counted, often outweigh it.", "The gradient at Pt1, Pt2 and Pt3 is what is left of large parts that cancel.", "At La1, La2, Zn1 and Zn2, a coarser mesh of k-points may change the gradient by up to a quarter, or by 0.04 × 10²¹ V/m² where it is small.", "We haven't compared a gradient at Pt1, Pt2 and Pt3 with measurement, so the known error doesn't cover it.", "Where the asymmetry is near 1, Vzz's sign and axis say little."]}, "run_times": {"this_property": ["r²SCAN single point with electric field gradients (12 atoms, 880 k-points): 64 s on 4 vCPUs (Intel Xeon).", "r²SCAN single point with electric field gradients on a coarser k-mesh as a check (12 atoms, 432 k-points): 46 s on 4 vCPUs (Intel Xeon).", "r²SCAN single point (12 atoms, 432 k-points): 17 s on 16 vCPUs (AMD EPYC).", "Together these used 12 vCPU-minutes."]}}